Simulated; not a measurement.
{"formula": "Li2Ag4P6O18·2H2O", "space_group": "P-1", "property": "refractive index and optical absorption", "method": {"name": "r²SCAN by independent particles, moved to HSE06's gap, without excitons, local fields, phonons or spin–orbit coupling", "program": "dft", "known_error": "In our tests on 54 crystals with direct gaps over 1.2 eV, it missed the refractive index measured below the gap by 3% on average, while Abbe numbers were about a quarter too high, and absorption near the edge was often only half the measured."}, "notes": ["The remaining notes are on the crystal's structure and ground state.", "r²SCAN puts Cu's and Ag's filled d levels too high, so such a compound's gap is typically 0.8 to 1.5 eV too narrow, and can close."], "values": {"refractive_index_at_long_wavelengths": 1.63, "electronic_permittivity": 2.67, "refractive_index_at_589_nm": 1.65, "refractive_index_at_589_nm_by_polarisation": {"at 48° from c": 1.63, "at 3° from b": 1.65, "at 36° from a": 1.67}, "birefringence_at_long_wavelengths": 0.036, "birefringence_at_589_nm": 0.037, "abbe_number": 63, "onset_of_direct_absorption_at_1_per_μm_eV": 5.27, "onset_above_band_gap_eV": 0.98, "onset_of_direct_absorption_at_10_per_μm_eV": 7.44, "direct_absorption_at_589_nm_per_μm": 0, "efficiency_of_an_ideal_solar_cell_0.5_μm_thick_by_direct_absorption_percent": 0.0}, "structure": {"cell": {"a": 7.589, "b": 7.609, "c": 8.392, "alpha": 72.93, "beta": 74.2, "gamma": 71.98}, "sites": [["Li", "2i", 0.0926, 0.2932, 0.3337], ["Ag", "2i", 0.3469, 0.5641, 0.402], ["Ag", "2i", 0.4196, 0.302, 0.9847], ["H", "2i", 0.2255, 0.0156, 0.1747], ["H", "2i", 0.3781, -0.0034, 0.2672], ["P", "2i", 0.1001, 0.7135, 0.0936], ["P", "2i", 0.2633, 0.1735, 0.6723], ["P", "2i", 0.2604, 0.7586, 0.7317], ["O", "2i", 0.0969, 0.7901, 0.894], ["O", "2i", 0.1122, 0.1716, 0.8473], ["O", "2i", 0.1201, 0.5054, 0.1455], ["O", "2i", 0.1755, 0.2985, 0.5268], ["O", "2i", 0.17, 0.7295, 0.6075], ["O", "2i", 0.2366, 0.7904, 0.1363], ["O", "2i", 0.2746, 0.0931, 0.2183], ["O", "2i", 0.3171, 0.9563, 0.6601], ["O", "2i", 0.4356, 0.207, 0.6997], ["O", "2i", 0.4305, 0.6128, 0.7867]], "relaxed_in": "r²SCAN", "starting_structure": "a measured one from the Crystallography Open Database"}, "ground_state": {"method": "r²SCAN", "program": "dft", "energy_above_hull_meV_per_atom": 15, "magnetic_order": "none"}, "notes_on_the_results": {"notes": ["Every transition is moved up by 1.38 eV, which makes the least direct gap 4.34 eV, as in HSE06. The band gap in HSE06 is 4.29 eV, and without phonons nothing is absorbed between the two.", "The transition across r²SCAN's least direct gap, at Γ, is forbidden or nearly so: its Kane energy 2|p|²/m is under 0.01 eV. The first transition at that point whose mean Kane energy is 1 eV or more lies 2.91 eV higher.", "Direct absorption that is under 1 per μm, but can still matter in a thick piece, begins at the least direct gap of 4.34 eV.", "Some polarisation reaches 1 per μm at 5.02 eV, and at 5.77 eV all of them do, a spread of 0.75 eV. The first polarisation lies at 36° from a and the last at 51° from a, 86° apart.", "The onsets share the error of HSE06's gap. In our tests on crystals other than halides to which it gave 4 to 6 eV, HSE06 missed 14 measured band gaps by 0.4 eV on average, nearly always too narrow, and 28 edges of absorption by as much, either way."]}, "run_times": {"this_property": ["HSE06 single point with band energies (36 atoms, 3×3×3 k-mesh, bands at 8 k-points): 40 s on 32 vCPUs (AMD EPYC).", "r²SCAN single point with independent-particle optics (36 atoms, 48 k-points, 216 bands, k·p interpolation between the k-points): 49 s on 16 vCPUs (AMD EPYC).", "r²SCAN single point with independent-particle optics (36 atoms, 48 k-points, 1 k-point for the optics, 54 empty bands): 26 s on 16 vCPUs (AMD EPYC).", "Together these used 41 vCPU-minutes."]}}